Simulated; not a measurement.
{"formula": "Ba3Au3Ga", "space_group": "C2/m", "property": "electric field gradients and quadrupole couplings", "method": {"name": "r²SCAN", "program": "dft", "known_error": "These runs use's own PAW data, which differ from the ground state's."}, "notes": ["The gradients are for atoms at rest. Vzz is the tensor's principal value of largest size. A coupling is the size of eQVzz/h, for the isotope's tabulated quadrupole moment Q (Stone, IAEA, INDC(NDS)-0833, 2021). A site's number counts its element's sites in the structure's order.", "Spin–orbit coupling is left out, which can move the gradients at and beside Au. In our tests it moved some heavy elements' by next to nothing, and Bi's in Bi₂Se₃ by over half."], "caution": "Some of these results are doubtful; see the notes after them.", "structure": {"cell": {"a": 12.293, "b": 4.572, "c": 16.444, "beta": 107.9}, "sites": [["Ba", "4i", 0.0203, 0, 0.3881], ["Ba", "4i", 0.1037, 0, 0.9224], ["Ba", "4i", 0.2305, 0, 0.235], ["Au", "4i", 0.3362, 0, 0.454], ["Au", "4i", 0.3901, 0, 0.9224], ["Au", "4i", 0.4815, 0, 0.7674], ["Ga", "4i", 0.255, 0, 0.5889]], "relaxed_in": "r²SCAN", "starting_structure": "a calculated one from the Alexandria database"}, "values": {"sites": {"Ba1": {"Vzz_1e21_V_per_m2": 6.58, "asymmetry": 0.11, "isotope": "137Ba", "quadrupole_coupling_size_MHz": 37.6, "highest_NQR_line_MHz": 18.8}, "Ba2": {"Vzz_1e21_V_per_m2": 3.33, "asymmetry": 0.73, "isotope": "137Ba", "quadrupole_coupling_size_MHz": 19.0, "highest_NQR_line_MHz": 10.3}, "Ba3": {"Vzz_1e21_V_per_m2": -5.55, "asymmetry": 0.43, "isotope": "137Ba", "quadrupole_coupling_size_MHz": 31.7, "highest_NQR_line_MHz": 16.3}, "Au1": {"Vzz_1e21_V_per_m2": -23.6, "asymmetry": 0.83, "Vzz_axis": "along b", "isotope": "197Au", "quadrupole_coupling_size_MHz": 312, "highest_NQR_line_MHz": 173}, "Au2": {"Vzz_1e21_V_per_m2": 10.9, "asymmetry": 0.24, "Vzz_axis": "along b", "isotope": "197Au", "quadrupole_coupling_size_MHz": 145, "highest_NQR_line_MHz": 73.1}, "Au3": {"Vzz_1e21_V_per_m2": 12.4, "asymmetry": 0.64, "Vzz_axis": "along b", "isotope": "197Au", "quadrupole_coupling_size_MHz": 164, "highest_NQR_line_MHz": 87.3}, "Ga": {"Vzz_1e21_V_per_m2": 4.68, "asymmetry": 0.49, "isotope": "69Ga", "quadrupole_coupling_size_MHz": 19.4, "highest_NQR_line_MHz": 10.1}}}, "ground_state": {"method": "r²SCAN", "program": "dft", "energy_above_hull_meV_per_atom": 46, "magnetic_order": "none"}, "notes_on_the_results": {"notes": ["By Löwdin's projections in the DFT code, Au1's d orbitals hold 9.61 electrons, and dxy + dx²−y² − (dxz + dyz)/2 − dz² is +0.06, with z along the axis of Vzz; Au2's d orbitals hold 9.73 electrons, and dxy + dx²−y² − (dxz + dyz)/2 − dz² is 0.00, with z along the axis of Vzz; Au3's d orbitals hold 9.72 electrons, and dxy + dx²−y² − (dxz + dyz)/2 − dz² is 0.00, with z along the axis of Vzz. These counts move charge from anions to cations, so they compare only between sites with like neighbours, and to about 0.03 electron. A positive imbalance makes Vzz more positive, but uneven p orbitals, which aren't counted, often outweigh it.", "The gradient at Au1, Au2 and Au3 is less sure than the known error says. Those of linear gold(I) were 11 to 38% too small, and those of square-planar gold(III) up to 1.9 mm/s off, most of all where the measured one is near zero.", "At Ba1, Ba2, Ba3 and Ga, a coarser mesh of k-points may change the gradient by up to a quarter, or by 0.04 × 10²¹ V/m² where it is small.", "Where the asymmetry is near 1, Vzz's sign and axis say little."]}, "run_times": {"this_property": ["r²SCAN single point with electric field gradients (14 atoms, 432 k-points): 75 s on 16 vCPUs (Intel Xeon).", "r²SCAN single point with electric field gradients on a coarser k-mesh as a check (14 atoms, 225 k-points): 1.8 min on 4 vCPUs (Intel Xeon).", "r²SCAN single point (14 atoms, 225 k-points): 41 s on 16 vCPUs (Intel Xeon).", "Together these used 38 vCPU-minutes."]}}